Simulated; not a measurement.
{"formula": "ZrCoRhSn", "space_group": "F-43m", "property": "plasma frequency and Fermi velocity", "method": {"name": "r²SCAN", "program": "The DFT code and BoltzTraP2 26.3.1", "known_error": "In our tests on 28 metals, its plasma frequencies missed the measured ones by 13% in the median and were mostly too high, most of all in the magnets Fe and FeSn, at 1.7 and 2.6 times the measured."}, "notes": ["BoltzTraP2 interpolated the bands from 256 irreducible k-points. The sums over the Fermi surface are at 300 K, without spin–orbit coupling. The plasma frequency is Drude's, unscreened. All electrons are taken to have one mean free path λ, which isn't calculated. Correlations that make electrons heavier are left out.", "These are the figures of the magnetic order that is given, and can change much with that order.", "The remaining notes are on the crystal's structure and ground state.", "r²SCAN puts the magnetic metals Cr, Fe and Co too low in energy beside many of their compounds, so one that has been made can seem unstable, most of all where that element is among its competing phases.", "r²SCAN can give a metal moments that are too large, or that the real one lacks, and can choose the wrong order."], "values": {"plasma_frequency_eV": 1.97, "rms_fermi_velocity_1e5_m_per_s": 3.91, "resistivity_times_mean_free_path_1e-16_ohm_m2": 49.8, "spin_polarisation_of_current_percent": 100}, "structure": {"cell": {"a": 6.411}, "sites": [["Zr", "4a", 0, 0, 0], ["Co", "4c", 0.25, 0.25, 0.25], ["Rh", "4d", 0.75, 0.75, 0.75], ["Sn", "4b", 0.5, 0.5, 0.5]], "relaxed_in": "r²SCAN", "starting_structure": "a calculated one from the Open Quantum Materials Database"}, "ground_state": {"method": "r²SCAN", "program": "dft", "energy_above_hull_meV_per_atom": 6, "magnetic_order": "ferromagnetic"}, "notes_on_the_results": {"notes": ["The mean plasma frequency is 1.97 eV for the majority spin and 0.00 eV for the minority spin, which add in squares. In these sums the two spins have 0.16 and 0.00 states per eV and atom. With one relaxation time, the current's spin polarisation is 100%, in favour of the majority spin."]}, "run_times": {"this_property": ["r²SCAN single point with band energies, 2 runs (4 atoms, 16×16×16 k-mesh, spin-polarised): 26 s (bands at 47 k-points) and 33 s (bands at 120 k-points) on 4 vCPUs (AMD EPYC).", "r²SCAN single point with band energies, 3 runs (4 atoms, 16×16×16 k-mesh, spin-polarised): from 12 s (bands at 256 k-points) to 16 s (bands at 320 k-points) on 16 vCPUs (AMD EPYC), summing to 42 s.", "BoltzTraP2, band interpolation and Boltzmann transport, 3 runs (4 atoms, 7 bands): from 8 s (47 irreducible k-points) to 12 s (256 irreducible k-points) on 4 vCPUs (AMD EPYC), summing to 30 s.", "Together these used 17 vCPU-minutes."]}}